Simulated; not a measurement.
{"material": "amorphous B₅₆Si₄₄ oxide", "family": "silicate glasses and oxynitrides", "design": {"base": "Si", "second": "B", "second_percent": 56, "third": null, "third_percent": 0, "fourth": null, "fourth_percent": 0, "nitrogen": 0}, "nominal_atomic_percent": {"B": 20.59, "O": 63.24, "Si": 16.18}, "method": "One cell of this glass, which learned potentials quenched from the melt and DFT then relaxed. One cell's values scatter about the glass's. Springs kept the hot anions from pairing. So fast a quench leaves more disorder than a real glass has, and the composition may really crystallise or unmix. VASP then calculated the cells in r²SCAN+rVV10 at one k-point, without spin. A cell counts as relaxed if no force is over 0.15 eV/Å. A learned potential proposes how the ions follow a strain or a field, and directions in which it slides are pinned. That can leave one cell's modulus a fifth too high. The moduli are Voigt's averages, an upper bound. Neighbours are counted within 1.32 times the cation's usual distance to its three nearest anions, and their means are over the cations. The mean bond length averages each kind of bond's median. The formation energy is from the elements' crystals and molecules, whose runs had their own cutoff and k-meshes, with no correction. The electrons' responses are plain r²SCAN's. The spectrum is of independent electrons on a finer mesh, with the empty bands raised by HSE06's shift. Tauc's line is fitted where α is 30,000 to 200,000 per cm, and no gap is given where it ends well below the cells' lowest transitions. The index is at 633 nm, from ε∞ in a finite field, with that spectrum's dispersion.", "check_against_measurements": {"summary": "Against measurements on dense films and bulk glasses of oxides and oxynitrides, this method's mean error, and its root-mean-square error in a change, were: density 1% low and 5% (45 cases); Young's modulus 18% low and 21% (29 cases); index 1% high and 3% (34 cases); dielectric constant κ 3% low and 37% (76 cases); Tauc gap 13% low and 23% (31 cases, and 1 with no value). Over amorphous materials of all sorts, they were 1% high and 2% for 50 bond lengths, and 1% high and 13% for 53 coordination numbers. No formation energy or thermal conductivity was compared.", "properties": {"density": {"bar": "met", "least_change_taken_as_resolved": "12%"}, "Young's modulus": {"bar": "missed, with an error in a change of 21% (23% among films), against a bar of 11% and 64% for predicting no change", "least_change_taken_as_resolved": "26%"}, "refractive index": {"bar": "missed, with an error in a change of 4.1% among films, against a bar of 3.5% and 19% for predicting no change", "least_change_taken_as_resolved": "7%"}, "dielectric constant κ": {"bar": "missed, with an error in a change of 37% (45% among films), against a bar of 15% and 90% for predicting no change", "least_change_taken_as_resolved": "57%"}, "Tauc gap": {"bar": "missed, with an error in a change of 23%, against a bar of 9% and 39% for predicting no change", "least_change_taken_as_resolved": "26%"}, "mean bond length": {"bar": "missed, with an error in a change of 2.7% among films, against a bar of 2% and 22% for predicting no change", "least_change_taken_as_resolved": "4%"}, "mean coordination number": {"bar": "missed, with an error in a change of 13% (15% among films), against a bar of 10% and 69% for predicting no change", "least_change_taken_as_resolved": "17%"}}}, "atoms_in_the_cell": {"B": 20, "O": 62, "Si": 16}, "density_g_per_cm3": 1.953, "youngs_modulus_gpa": 27.821, "mean_coordination": 3.444, "mean_bond_length_angstrom": 1.495, "formation_energy_ev_per_atom": -2.735, "static_dielectric_constant": 3.376, "refractive_index": 1.445, "tauc_gap_ev": 8.249, "bulk_modulus_gpa": 16.21, "shear_modulus_gpa": 11.459, "electronic_dielectric_constant": 2.067, "hse06_gap_between_levels_at_gamma_ev": 7.513, "failures": [], "structure_from_the_learned_potential": {"cubic_cell_side_angstrom": 11.204, "positions_angstrom": {"B": [[0.779, 0.253, 7.914], [10.668, 2.644, 4.213], [3.367, 1.389, 5.536], [7.357, 8.432, 3.422], [9.155, 6.732, 9.136], [9.953, 2.756, 1.733], [3.104, 8.171, 3.056], [7.989, 1.592, 7.565], [2.656, 8.809, 5.489], [0.915, 1.605, 6.052], [7.427, 0.628, 5.371], [4.294, 10.599, 6.366], [7.754, 5.655, 10.878], [4.061, 5.872, 6.024], [1.342, 8.888, 7.608], [4.528, 4.453, 8.022], [1.626, 1.907, 9.561], [10.612, 9.918, 2.459], [6.209, 9.817, 7.869], [1.557, 5.057, 5.683]], "O": [[9.606, 5.822, 3.238], [1.025, 10.202, 7.458], [0.907, 8.189, 8.685], [5.574, 4.132, 8.825], [2.866, 5.42, 5.555], [6.519, 10.402, 9.076], [6.818, 7.267, 3.849], [9.75, 10.865, 2.068], [2.574, 1.969, 10.547], [7.144, 4.074, 5.033], [1.07, 4.537, 6.853], [1.574, 5.665, 9.187], [6.807, 10.873, 4.653], [7.995, 6.216, 9.658], [7.644, 4.235, 2.497], [7.453, 0.593, 6.748], [7.334, 0.569, 2.08], [1.245, 0.659, 9.133], [10.906, 9.808, 3.812], [6.799, 4.679, 11.03], [1.056, 3.033, 9.029], [10.346, 6.469, 9.732], [7.108, 9.007, 7.223], [0.105, 1.101, 7.03], [5.682, 2.685, 3.264], [6.599, 9.302, 2.676], [4.348, 7.646, 2.911], [2.458, 8.241, 4.27], [2.46, 8.526, 1.911], [10.735, 7.43, 4.858], [5.344, 2.271, 10.801], [11.126, 9.09, 1.507], [8.319, 10.942, 10.997], [4.913, 0.205, 2.905], [4.079, 4.224, 11.125], [8.318, 2.816, 7.057], [4.686, 6.905, 5.389], [4.45, 0.74, 6.104], [9.114, 7.458, 7.978], [8.44, 6.081, 0.787], [4.784, 5.339, 7.037], [2.033, 8.263, 6.595], [10.535, 2.332, 2.895], [10.006, 4.067, 1.359], [5.325, 5.224, 3.465], [9.304, 1.903, 0.899], [8.647, 8.706, 3.714], [9.789, 3.471, 4.885], [0.512, 2.08, 4.858], [9.517, 9.332, 6.143], [8.15, 1.3, 8.878], [0.733, 5.165, 4.593], [4.961, 9.949, 7.339], [1.143, 7.363, 11.154], [0.683, 6.717, 2.473], [3.4, 9.95, 5.554], [3.387, 1.9, 4.283], [3.588, 2.169, 1.7], [3.299, 3.914, 8.219], [2.264, 1.513, 6.331], [8.046, 1.644, 4.718], [9.083, 10.021, 8.653]], "Si": [[6.444, 4.067, 3.554], [1.736, 4.317, 8.326], [9.942, 8.82, 4.676], [8.674, 0.445, 1.193], [8.71, 8.941, 7.494], [8.342, 3.071, 5.451], [8.005, 10.97, 9.432], [6.429, 10.864, 3.05], [0.696, 6.932, 9.674], [8.917, 5.091, 1.985], [11.068, 6.263, 3.789], [3.805, 2.6, 0.167], [4.397, 1.742, 3.027], [5.549, 3.875, 10.419], [5.277, 6.783, 3.894], [1.037, 7.917, 1.45]]}}, "structure_relaxed_by_dft": {"cubic_cell_side_angstrom": 11.212, "positions_angstrom": {"B": [[0.806, 0.159, 7.861], [10.647, 2.678, 4.208], [3.37, 1.393, 5.469], [7.392, 8.35, 3.424], [9.122, 6.757, 9.197], [9.911, 2.803, 1.703], [3.152, 8.135, 3.026], [8.028, 1.548, 7.596], [2.712, 8.819, 5.466], [0.909, 1.563, 6.005], [7.468, 0.582, 5.396], [4.332, 10.641, 6.339], [7.691, 5.777, 10.991], [3.923, 6.115, 6.137], [1.377, 8.799, 7.574], [4.315, 4.869, 8.213], [1.669, 1.838, 9.475], [10.66, 9.928, 2.466], [6.24, 9.831, 7.867], [1.594, 5.07, 5.642]], "O": [[9.647, 5.8, 3.257], [1.024, 10.104, 7.433], [0.924, 8.065, 8.617], [5.428, 4.668, 8.964], [2.892, 5.488, 5.487], [6.557, 10.383, 9.094], [6.852, 7.166, 3.81], [9.816, 10.888, 2.061], [2.611, 1.962, 10.46], [7.1, 3.995, 5.063], [1.111, 4.55, 6.814], [1.459, 5.553, 9.246], [6.841, 10.839, 4.671], [7.953, 6.304, 9.758], [7.664, 4.223, 2.547], [7.497, 0.543, 6.774], [7.37, 0.503, 2.106], [1.32, 0.575, 9.062], [10.916, 9.807, 3.828], [6.709, 4.83, 11.173], [1.06, 2.931, 8.913], [10.31, 6.515, 9.81], [7.127, 9.005, 7.219], [0.124, 0.994, 6.97], [5.71, 2.609, 3.227], [6.63, 9.242, 2.709], [4.373, 7.551, 2.897], [2.524, 8.258, 4.243], [2.512, 8.498, 1.88], [10.808, 7.419, 4.85], [5.345, 2.448, 10.637], [11.186, 9.096, 1.523], [8.35, 10.907, 11.028], [4.941, 0.126, 2.909], [3.98, 4.268, 0.021], [8.323, 2.782, 7.087], [4.785, 6.886, 5.411], [4.468, 0.771, 6.046], [9.098, 7.414, 7.994], [8.391, 6.185, 0.895], [4.241, 5.995, 7.454], [2.122, 8.222, 6.566], [10.504, 2.437, 2.878], [9.931, 4.107, 1.28], [5.306, 5.141, 3.479], [9.277, 1.906, 0.901], [8.68, 8.632, 3.733], [9.774, 3.487, 4.916], [0.469, 2.067, 4.836], [9.544, 9.285, 6.154], [8.226, 1.247, 8.901], [0.764, 5.134, 4.551], [5.007, 10.02, 7.323], [1.171, 7.376, 11.132], [0.703, 6.713, 2.445], [3.432, 9.971, 5.548], [3.378, 1.859, 4.193], [3.681, 2.044, 1.59], [3.301, 3.955, 8.237], [2.268, 1.515, 6.269], [8.091, 1.603, 4.748], [9.11, 9.962, 8.679]], "Si": [[6.439, 4.0, 3.564], [1.707, 4.276, 8.304], [9.977, 8.792, 4.684], [8.704, 0.429, 1.205], [8.726, 8.902, 7.5], [8.342, 3.043, 5.482], [8.049, 10.93, 9.46], [6.461, 10.805, 3.072], [0.669, 6.889, 9.685], [8.9, 5.12, 2.012], [11.114, 6.251, 3.771], [3.816, 2.609, 0.09], [4.425, 1.668, 2.967], [5.459, 4.101, 10.476], [5.302, 6.7, 3.893], [1.076, 7.915, 1.427]]}}, "run_times": ["melt and quench on the learned potential PET-MAD-S 1.6, 6 runs (98 to 103 atoms): 3,578 to 7,460 s each on 4 vCPUs (AMD EPYC, Intel Xeon).", "r²SCAN+rVV10 relaxation in VASP, 6 runs (98 to 103 atoms): 198 to 1,278 s each on 16 vCPUs (AMD EPYC, Intel Xeon).", "r²SCAN response to a field in VASP, 4 runs (98 to 103 atoms): 693 to 1,843 s each on 16 vCPUs (AMD EPYC, Intel Xeon).", "r²SCAN+rVV10 force constants in VASP, 4 runs (98 to 103 atoms): 379 to 699 s each on 16 vCPUs (AMD EPYC, Intel Xeon).", "r²SCAN+rVV10 elastic constants in VASP, 6 runs (98 to 103 atoms): 739 to 949 s each on 16 vCPUs (AMD EPYC, Intel Xeon).", "HSE06 levels in VASP, 4 runs (98 to 103 atoms): 91 to 173 s each on 16 vCPUs (AMD EPYC, Intel Xeon).", "r²SCAN optical spectrum in VASP, 4 runs (98 to 103 atoms): 321 to 542 s each on 16 vCPUs (AMD EPYC, Intel Xeon).", "r²SCAN response to a field in VASP (again, by damped steps, as the Born charges had missed their sum rule), 2 runs (98 atoms): 947 to 1,131 s each on 16 vCPUs (AMD EPYC, Intel Xeon)."]}